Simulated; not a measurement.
{"material": "amorphous SiO₂/largely crystalline HfO₂ with an oxide layer of 75% P and 25% Pa", "family": "dipole layers between amorphous silica and largely crystalline hafnia", "design": {"dopant": "P", "codopant": "Pa", "share": 25}, "added_cations_1e14_per_cm2": {"P": 5.44, "Pa": 1.81}, "method": "Learned potentials made this structure. NEP89 quenched the two films, and PET-MAD relaxed them, and then, with every mass set to 25 u, melted the middle of the stack at 5000 K, held it at 3200 K for 4.5 ps, cooled it to 1400 K in 9 ps and then to 100 K, and relaxed it. r²SCAN at 500 eV (PAW, Γ point, dipole correction) then relaxed it for up to 12 steps, towards 0.12 eV/Å. Atoms tagged 0 stayed where the potentials put them, and those tagged 2 moved as one body. The undoped stacks' and crystalline oxides' values were calculated beforehand in the DFT code, with the same PAW files. A threshold shift is the vacuum step of a blank, which is the same stack with a layer of HfO₂, less this stack's. In trials with P alone, no chain of bonds joined the silica to the hafnia in 3 of 16 cells. The shift of such a cell is that of two separate faces with the oxide between them, and not of a bonded gate stack.", "check_against_measurements": "This method missed its check: for six elements, differences between mean shifts were 0.32 V off, where 0.25 was allowed and predicting no change gives 0.44. That supports a large change's direction, and not its size. The other quantities are unchecked. No measured shift was compared for P. No measured shift was compared for Pa.", "limits": "There is no silicon channel, gate metal or fixed charge, and the layer was put at the interface by hand. The potentials have no explicit long-range electrostatics. PET-MAD's energies favour large dipoles more than r²SCAN's do, so it probably exaggerates differences between layers. The slab's free faces can set its gap. The melt's height is fixed by an assumed volume for each oxide, which the added thickness mostly repeats.", "note": "This is one small glass. Its step scatters from glass to glass by 0.6 to 1.2 V, depending on the layer, so only the mean of many is a prediction. A state's shares are as the DFT code divides it among the atoms, and another division would give other shares.", "zero_of_the_shifts": "The blank only adds HfO₂ to HfO₂, which should shift nothing, yet its vacuum step lies 0.26 ± 0.05 V from that of the stack with no layer, for an unknown cause. So the zero of these shifts is unsure by about that much, and those from the blank were mostly more negative than the measured ones.", "threshold_shift_of_all_cells_V": {"mean": -0.594, "standard_error": 0.094, "cells": 126, "mean_from_the_stack_with_no_layer": -0.326}, "r2SCAN": {"vacuum_step_hafnia_less_silica_eV": -1.624, "slab_gap_eV": 3.2, "highest_filled_state_shares": {"Si": 0.0, "O": 0.94, "Hf": 0.0, "Pa": 0.01, "P": 0.05}, "lowest_empty_state_shares": {"Si": 0.0, "O": 0.11, "Hf": 0.01, "Pa": 0.87, "P": 0.0}, "threshold_shift_V": -0.154, "largest_force_left_eV_per_angstrom": 0.12, "dopants": {"P": {"effective_coordination_number": 3.89, "oxygen_bond_angstrom": 1.536, "share_of_its_oxygens_on_Si": 0.09, "share_of_its_oxygens_on_Hf": 0.65}, "Pa": {"effective_coordination_number": 4.71, "oxygen_bond_angstrom": 2.128, "share_of_its_oxygens_on_Si": 0.17, "share_of_its_oxygens_on_Hf": 0.5}}, "Si_O_Si_bridges": 46, "oxygens_on_one_Si": 4, "O_O_bonds": 0}, "structure_from_the_learned_potentials": {"cell_angstrom": [10.5, 10.5, 30.0], "elements": "Si O O Si O O O O O O O O O O Si O O O O Si O Si O Si O O O Si O O Si O Si Si O O O O O Si O O Si Si Si Si Si O O O O O O Si Si O O O Si Si Si Si O O O O O O Si Si O O O O O Hf O O Hf Hf O O O Hf Hf O Hf O Hf O O Hf O O O O O O O O O O Hf Hf O Hf O Hf Hf Hf O O Hf O O O O O O O O Hf O O O O O O Hf O O Hf O Hf Hf O Hf O Hf Hf Hf O O O Pa O O O O P O P O O O O O Pa O O P O P P O O O O O O P O", "tags": "0110000011001011011111110101001001100110111010111110011011000011000001101222211212122212221112222212212111211111211122111211212112221111222121221111111111111111111111111111", "positions_angstrom": [[5.218, 5.362, 7.807], [1.309, 6.148, 11.511], [8.176, 3.783, 9.142], [4.324, 3.213, 5.918], [1.137, 1.319, 5.734], [6.629, 0.207, 5.936], [0.399, 10.289, 7.888], [4.559, 6.758, 7.248], [2.484, 4.46, 9.806], [2.799, 0.996, 12.418], [2.836, 3.386, 5.276], [2.194, 7.564, 6.464], [0.844, 8.18, 9.774], [7.838, 1.337, 8.054], [1.639, 3.205, 9.173], [9.886, 5.942, 9.768], [4.456, 1.588, 6.047], [8.97, 9.17, 9.507], [6.218, 4.062, 12.26], [9.193, 1.315, 11.977], [5.387, 5.655, 9.388], [4.578, 9.649, 9.168], [4.179, 0.008, 10.445], [6.515, 2.536, 11.882], [0.028, 6.51, 5.315], [7.194, 9.087, 11.585], [10.154, 7.907, 7.469], [0.213, 6.969, 10.701], [5.563, 3.87, 5.042], [4.366, 4.037, 7.34], [1.706, 2.016, 11.781], [4.326, 9.26, 6.095], [7.028, 4.199, 5.744], [9.506, 4.674, 8.874], [9.563, 7.695, 11.607], [3.38, 8.829, 8.46], [7.637, 2.713, 5.952], [5.611, 8.432, 9.437], [5.354, 1.535, 12.393], [1.472, 2.885, 6.012], [5.433, 7.15, 11.641], [7.55, 6.985, 10.111], [5.933, 8.499, 12.422], [0.607, 7.782, 6.146], [2.349, 4.902, 11.4], [0.201, 0.11, 6.267], [8.335, 8.285, 10.722], [3.671, 5.376, 12.117], [0.221, 1.682, 12.288], [7.981, 2.228, 12.538], [4.757, 9.54, 12.712], [1.792, 2.91, 7.604], [9.182, 0.542, 5.955], [5.946, 6.992, 10.093], [7.934, 2.183, 9.422], [9.522, 5.233, 7.365], [6.561, 2.219, 10.278], [1.888, 1.929, 10.148], [10.381, 8.952, 8.701], [7.81, 1.194, 6.452], [5.103, 0.162, 6.488], [3.623, 8.076, 7.034], [0.084, 3.558, 9.278], [9.019, 1.386, 10.358], [5.194, 0.178, 8.096], [0.514, 9.245, 5.431], [6.644, 5.122, 7.039], [0.252, 3.848, 5.539], [9.777, 5.136, 5.778], [4.256, 0.429, 12.008], [1.881, 3.567, 12.192], [8.309, 4.967, 5.056], [6.864, 5.007, 17.934], [5.423, 8.566, 23.133], [5.424, 5.847, 22.949], [1.926, 7.102, 24.531], [1.925, 5.848, 22.949], [0.169, 2.072, 20.837], [9.113, 6.589, 20.823], [5.421, 1.846, 24.522], [7.318, 9.934, 21.309], [3.671, 0.553, 24.887], [3.594, 10.012, 21.129], [7.172, 9.684, 23.419], [0.173, 4.439, 23.437], [1.92, 3.321, 23.14], [3.737, 8.315, 19.342], [7.17, 2.994, 24.957], [8.92, 1.846, 24.525], [8.923, 3.325, 23.144], [9.045, 0.831, 14.994], [1.726, 0.565, 20.754], [9.193, 5.313, 19.42], [7.172, 8.248, 24.953], [1.916, 0.598, 22.936], [8.927, 5.853, 22.955], [8.92, 0.599, 22.936], [1.925, 8.568, 23.133], [7.272, 7.217, 20.913], [0.171, 2.993, 24.958], [5.421, 0.596, 22.935], [7.48, 10.432, 17.167], [3.673, 4.436, 23.429], [10.304, 3.682, 19.653], [0.242, 4.887, 21.343], [5.631, 6.214, 20.872], [3.674, 8.25, 24.952], [2.053, 5.903, 20.902], [6.596, 3.101, 19.461], [5.196, 6.405, 16.982], [4.872, 6.562, 19.049], [3.736, 4.586, 21.272], [5.424, 7.1, 24.532], [4.411, 6.519, 15.039], [3.63, 7.182, 21.089], [8.569, 2.672, 19.272], [7.17, 0.552, 24.892], [3.676, 5.805, 24.904], [6.997, 1.927, 21.083], [4.5, 3.462, 19.219], [5.402, 9.335, 19.383], [3.674, 9.685, 23.415], [4.26, 8.339, 17.368], [3.235, 2.154, 20.972], [7.174, 5.805, 24.909], [2.284, 2.548, 16.562], [8.924, 8.571, 23.141], [0.078, 10.076, 21.351], [8.866, 0.888, 20.806], [5.423, 3.32, 23.138], [0.181, 5.806, 24.912], [1.92, 1.846, 24.524], [6.669, 4.532, 20.97], [5.625, 0.331, 20.776], [4.247, 2.93, 16.32], [6.346, 2.856, 16.986], [0.175, 9.687, 23.417], [0.168, 0.552, 24.892], [8.926, 7.103, 24.537], [5.506, 10.138, 17.373], [7.173, 4.439, 23.434], [4.152, 4.779, 17.0], [3.671, 2.994, 24.953], [0.178, 8.249, 24.951], [5.123, 5.244, 13.667], [8.615, 3.633, 16.514], [9.331, 0.259, 18.997], [6.886, 7.564, 16.272], [9.8, 7.999, 19.188], [3.382, 3.44, 20.208], [0.63, 0.634, 16.847], [9.452, 10.054, 14.237], [5.852, 1.231, 18.999], [0.282, 9.496, 14.391], [9.039, 10.361, 12.732], [5.94, 9.668, 15.312], [1.721, 6.926, 19.051], [8.956, 1.264, 17.194], [2.069, 4.092, 19.666], [6.637, 4.95, 15.494], [0.734, 8.031, 19.607], [2.112, 1.282, 18.797], [1.427, 1.745, 17.505], [6.906, 8.537, 15.12], [6.476, 7.769, 13.788], [0.614, 7.472, 21.095], [4.387, 3.428, 14.455], [8.364, 8.94, 14.738], [0.302, 2.779, 17.914], [1.67, 9.253, 19.456], [7.209, 4.146, 16.676], [4.349, 0.968, 16.728]]}, "structure_after_r2SCAN": {"cell_angstrom": [10.5, 10.5, 30.0], "elements": "Si O O Si O O O O O O O O O O Si O O O O Si O Si O Si O O O Si O O Si O Si Si O O O O O Si O O Si Si Si Si Si O O O O O O Si Si O O O Si Si Si Si O O O O O O Si Si O O O O O Hf O O Hf Hf O O O Hf Hf O Hf O Hf O O Hf O O O O O O O O O O Hf Hf O Hf O Hf Hf Hf O O Hf O O O O O O O O Hf O O O O O O Hf O O Hf O Hf Hf O Hf O Hf Hf Hf O O O Pa O O O O P O P O O O O O Pa O O P O P P O O O O O O P O", "tags": "0110000011001011011111110101001001100110111010111110011011000011000001101222211212122212221112222212212111211111211122111211212112221111222121221111111111111111111111111111", "positions_angstrom": [[5.218, 5.362, 7.807], [1.332, 6.143, 11.504], [8.202, 3.776, 9.154], [4.324, 3.213, 5.918], [1.137, 1.319, 5.734], [6.629, 0.207, 5.936], [0.399, 10.289, 7.888], [4.559, 6.758, 7.248], [2.532, 4.459, 9.809], [2.797, 0.975, 12.422], [2.836, 3.386, 5.276], [2.194, 7.564, 6.464], [0.852, 8.188, 9.773], [7.838, 1.337, 8.054], [1.666, 3.214, 9.176], [9.887, 5.958, 9.77], [4.456, 1.588, 6.047], [8.97, 9.172, 9.491], [6.254, 4.094, 12.223], [9.205, 1.335, 11.987], [5.394, 5.672, 9.394], [4.579, 9.649, 9.17], [4.205, -0.008, 10.468], [6.517, 2.547, 11.873], [0.028, 6.51, 5.315], [7.235, 9.145, 11.555], [10.154, 7.907, 7.469], [0.233, 6.972, 10.699], [5.563, 3.87, 5.042], [4.366, 4.037, 7.34], [1.728, 2.019, 11.778], [4.326, 9.26, 6.095], [7.028, 4.199, 5.744], [9.524, 4.679, 8.879], [9.582, 7.708, 11.606], [3.38, 8.829, 8.46], [7.637, 2.713, 5.952], [5.605, 8.432, 9.457], [5.34, 1.572, 12.391], [1.472, 2.885, 6.012], [5.507, 7.184, 11.701], [7.558, 6.992, 10.129], [6.018, 8.561, 12.451], [0.607, 7.782, 6.146], [2.397, 4.908, 11.403], [0.201, 0.11, 6.267], [8.356, 8.294, 10.714], [3.713, 5.394, 12.141], [0.228, 1.733, 12.282], [7.974, 2.226, 12.548], [4.82, 9.572, 12.761], [1.792, 2.91, 7.604], [9.182, 0.542, 5.955], [5.954, 7.004, 10.115], [7.944, 2.177, 9.422], [9.522, 5.233, 7.365], [6.57, 2.217, 10.276], [1.907, 1.931, 10.146], [10.381, 8.952, 8.701], [7.81, 1.194, 6.452], [5.103, 0.162, 6.488], [3.623, 8.076, 7.034], [0.118, 3.585, 9.297], [9.018, 1.371, 10.37], [5.194, 0.178, 8.096], [0.514, 9.245, 5.431], [6.644, 5.122, 7.039], [0.252, 3.848, 5.539], [9.777, 5.136, 5.778], [4.268, 0.431, 12.026], [1.935, 3.568, 12.191], [8.309, 4.967, 5.056], [7.074, 5.154, 17.928], [5.594, 8.81, 23.215], [5.595, 6.091, 23.03], [2.098, 7.345, 24.612], [2.096, 6.092, 23.03], [0.33, 2.28, 20.916], [9.285, 6.775, 20.886], [5.592, 2.09, 24.604], [7.479, 10.143, 21.373], [3.842, 0.797, 24.968], [3.759, 10.26, 21.271], [7.343, 9.928, 23.501], [0.344, 4.682, 23.518], [2.092, 3.565, 23.222], [3.903, 8.425, 19.286], [7.341, 3.237, 25.038], [9.091, 2.09, 24.606], [9.094, 3.568, 23.225], [9.308, 0.814, 15.099], [1.928, 0.76, 20.846], [9.31, 5.464, 19.519], [7.343, 8.492, 25.034], [2.088, 0.841, 23.017], [9.098, 6.096, 23.036], [9.091, 0.843, 23.017], [2.096, 8.812, 23.214], [7.451, 7.411, 20.997], [0.342, 3.236, 25.039], [5.592, 0.839, 23.016], [7.675, 10.646, 17.259], [3.844, 4.68, 23.51], [10.479, 3.864, 19.724], [0.404, 5.104, 21.409], [5.804, 6.421, 20.936], [3.846, 8.493, 25.033], [2.226, 6.115, 20.98], [6.786, 3.284, 19.514], [5.402, 6.492, 16.99], [5.1, 6.721, 19.071], [3.916, 4.808, 21.356], [5.595, 7.344, 24.613], [4.628, 6.58, 15.026], [3.811, 7.383, 21.096], [8.759, 2.822, 19.298], [7.341, 0.795, 24.973], [3.847, 6.048, 24.985], [7.171, 2.13, 21.134], [4.69, 3.653, 19.321], [5.496, 9.534, 19.434], [3.845, 9.928, 23.497], [4.49, 8.457, 17.358], [3.406, 2.379, 21.085], [7.345, 6.048, 24.991], [2.522, 2.734, 16.663], [9.095, 8.814, 23.223], [0.26, 10.288, 21.427], [9.04, 1.067, 20.857], [5.594, 3.564, 23.219], [0.352, 6.049, 24.994], [2.091, 2.09, 24.605], [6.82, 4.736, 21.013], [5.772, 0.527, 20.844], [4.478, 3.054, 16.346], [6.555, 2.975, 17.046], [0.346, 9.93, 23.499], [0.339, 0.795, 24.974], [9.097, 7.347, 24.619], [5.716, 10.286, 17.418], [7.344, 4.682, 23.516], [4.357, 4.886, 17.067], [3.842, 3.238, 25.034], [0.349, 8.493, 25.032], [5.241, 5.321, 13.626], [8.813, 3.745, 16.541], [9.537, 0.437, 19.049], [7.098, 7.627, 16.275], [9.977, 8.171, 19.267], [3.568, 3.652, 20.304], [0.86, 0.832, 16.929], [9.654, 10.083, 14.243], [6.009, 1.41, 19.064], [0.498, 9.538, 14.245], [9.075, 10.407, 12.798], [6.226, 9.786, 15.354], [1.873, 7.1, 19.124], [9.188, 1.418, 17.251], [2.252, 4.29, 19.756], [6.807, 5.006, 15.492], [0.908, 8.226, 19.691], [2.336, 1.481, 18.89], [1.655, 1.939, 17.598], [7.137, 8.615, 15.139], [6.664, 7.887, 13.8], [0.8, 7.686, 21.182], [4.558, 3.543, 14.478], [8.622, 8.944, 14.804], [0.52, 2.96, 17.995], [1.849, 9.436, 19.521], [7.405, 4.264, 16.691], [4.562, 1.081, 16.722]]}, "run_times": ["melt and quench of 2 cells with the learned potential PET-MAD, 64 runs (172 atoms): 2,131 to 17,304 s each on 4 vCPUs (AMD EPYC, Intel Xeon).", "r²SCAN relaxation, 128 runs (172 atoms): 285 to 2,963 s each on 16 vCPUs (AMD EPYC, Intel Xeon).", "HSE06 single point, 4 runs (172 atoms): 396 to 627 s each on 16 vCPUs (AMD EPYC)."]}